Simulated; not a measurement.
{"material": "amorphous Hf₀.₆Zr₀.₄O₂ on Ge", "family": "amorphous insulators on silicon, germanium and other cubic channels", "design": {"channel": "Ge", "host": "Hf", "guest": "Zr", "share": 0.4, "nitrogen": 0}, "what": "one periodic stack of amorphous Hf₀.₆Zr₀.₄O₂ and Ge(001), with two interfaces", "formula": "Hf24Zr16Ge88O96", "method": "A stack is periodic, with two abrupt interfaces on Ge(001), and has no native oxide, interlayer, hydrogen or fixed charge. The insulator has just enough extra anions to take the electrons of the faces' cut bonds. The insulator was melted and quenched between the faces by the learned potential PET-MAD, with every mass set to 25 u, under restraints that keep the channel whole, its back bonds free of anions, the anions apart and the film unpolarised. Then r²SCAN relaxed it for up to about eight steps at one k-point, with the channel's inner planes held, and lined up the two sides by the potentials at their atoms. The insulator's edges are medians over 6 cells of the glass alone, which PET-MAD quenched and r²SCAN relaxed. They are from PBE0 with 1/ε∞ of exact exchange, in one snapshot of PET-MAD's zero-point and 300 K vibrations. The channel's edges are HSE06's at r²SCAN's lattice, with the valence edge raised as spin–orbit coupling raises r²SCAN's. The code is our DFT code, but for the channel's lattice and spin–orbit shift and the glass's ε∞, which are VASP's.", "check_against_measurements": {"summary": "This method failed its check, against internal photoemission from one group on 12 channels and photoemission from seven groups on silicon. Between channels, a change in the insulator's conduction edge over the channel's valence edge was 0.68 eV off (root mean square), where 0.5 was allowed and predicting no change gives 0.70. A change of insulator was 0.69 eV off for electrons, against 0.64, and 0.87 for holes, against 0.92. Without silica, both were about twice as far off as predicting no change. Against internal photoemission, the conduction edges of insulators other than silica lay 0.5 eV too low on silicon, on average, and 0.5 eV too high on germanium. Barriers for holes were 0.7 eV too high on average, and Al₂O₃'s and HfO₂'s on silicon 0.9 to 2.3 eV too high. Nine of the alloy channels weren't compared, SiGe among them. The channel's gap, which the barrier for electrons subtracts, is unchecked, as are the density, the permittivity and the bonds.", "properties": {}}, "caveats": ["The potential feels no long-range field, and it sets where the ions near the interface end up, and so the interface's dipole. Melting eight pairs again in r²SCAN moved their mean barriers by up to 0.7 eV, and the standard errors leave that out.", "A stack has a gap if r²SCAN gives it over 0.3 eV at its one k-point. The others are averaged in, and the mean is unsound if they are the majority.", "By our own rule, a cell is partly crystallised if its cations' strongest Bragg peak is over half a perfect crystal's. Glassy ones have 0.15 to 0.4 of it, and some lie between.", "The hybrid's gaps of these glasses can miss those of real films by about 2 eV either way. Silica's is 9.9 eV against a measured 8.9 (Afanas'ev and Stesmans, 2000)."], "against_photoemission": "This very pair wasn't compared. In the check's HfO₂ on Ge, the insulator's conduction edge over the channel's valence edge is 0.52 eV above one group's measured value, and the barrier for holes is within 0.1 eV of what follows from that group's gap of the insulator. This design may miss by another amount.", "this_stack": {"electron_barrier_ev": 2.225, "hole_barrier_ev": 2.954, "r2scan_gap_at_one_k_point_ev": 0.736}, "mean_of_all_stacks": {"electron_barrier_ev": 2.346, "hole_barrier_ev": 2.833, "percent_with_a_gap": 100.0}, "partly_crystallised": false, "strongest_bragg_peak_of_the_cations": 0.233, "mean_atom_of_the_channel_faces": {"bonds_to_insulator_anions": 2.062, "bonds_to_insulator_cations": 0.062, "bonds_along_the_face": 0.0, "share_with_under_four_bonds": 0.0}, "largest_force_left_ev_angstrom": 0.075, "quench_ps": 13.8, "structure_from_learned_potential": {"lattice_angstrom": [[11.361, 0.0, 0.0], [0.0, 11.361, 0.0], [0.0, 0.0, 30.626]], "sites_fractional": [["Ge", 0.9608, 0.9678, 0.4684], ["Ge", 0.2515, 0.2572, 0.4671], ["Ge", 0.9815, 0.4747, 0.4649], ["Ge", 0.2582, 0.7503, 0.4561], ["Ge", 0.5313, 0.0135, 0.4607], ["Ge", 0.7648, 0.2545, 0.4681], ["Ge", 0.4562, 0.4716, 0.4695], ["Ge", 0.7662, 0.749, 0.459], ["Ge", 0.1212, 0.3666, 0.4177], ["Ge", 0.3793, 0.1259, 0.4205], ["Ge", 0.1261, 0.8886, 0.4194], ["Ge", 0.3742, 0.6116, 0.4151], ["Ge", 0.6178, 0.3701, 0.4248], ["Ge", 0.8682, 0.1183, 0.4192], ["Ge", 0.6272, 0.8661, 0.4153], ["Ge", 0.8903, 0.6226, 0.4161], ["Ge", 0.9961, 0.2425, 0.3721], ["Ge", 0.2518, 0.0074, 0.3722], ["Ge", 0.0079, 0.7559, 0.3716], ["Ge", 0.2436, 0.4938, 0.3707], ["Ge", 0.4999, 0.2527, 0.3731], ["Ge", 0.7474, 0.9971, 0.3707], ["Ge", 0.4979, 0.7437, 0.3711], ["Ge", 0.7467, 0.4989, 0.3749], ["Ge", 0.125, 0.125, 0.3246], ["Ge", 0.375, 0.375, 0.3246], ["Ge", 0.125, 0.625, 0.3246], ["Ge", 0.375, 0.875, 0.3246], ["Ge", 0.625, 0.125, 0.3246], ["Ge", 0.875, 0.375, 0.3246], ["Ge", 0.625, 0.625, 0.3246], ["Ge", 0.875, 0.875, 0.3246], ["Ge", 0.0, 0.0, 0.2782], ["Ge", 0.25, 0.25, 0.2782], ["Ge", 0.0, 0.5, 0.2782], ["Ge", 0.25, 0.75, 0.2782], ["Ge", 0.5, 0.0, 0.2782], ["Ge", 0.75, 0.25, 0.2782], ["Ge", 0.5, 0.5, 0.2782], ["Ge", 0.75, 0.75, 0.2782], ["Ge", 0.125, 0.375, 0.2318], ["Ge", 0.375, 0.125, 0.2318], ["Ge", 0.125, 0.875, 0.2318], ["Ge", 0.375, 0.625, 0.2318], ["Ge", 0.625, 0.375, 0.2318], ["Ge", 0.875, 0.125, 0.2318], ["Ge", 0.625, 0.875, 0.2318], ["Ge", 0.875, 0.625, 0.2318], ["Ge", 0.0, 0.25, 0.1855], ["Ge", 0.25, 0.0, 0.1855], ["Ge", 0.0, 0.75, 0.1855], ["Ge", 0.25, 0.5, 0.1855], ["Ge", 0.5, 0.25, 0.1855], ["Ge", 0.75, 0.0, 0.1855], ["Ge", 0.5, 0.75, 0.1855], ["Ge", 0.75, 0.5, 0.1855], ["Ge", 0.125, 0.125, 0.1391], ["Ge", 0.375, 0.375, 0.1391], ["Ge", 0.125, 0.625, 0.1391], ["Ge", 0.375, 0.875, 0.1391], ["Ge", 0.625, 0.125, 0.1391], ["Ge", 0.875, 0.375, 0.1391], ["Ge", 0.625, 0.625, 0.1391], ["Ge", 0.875, 0.875, 0.1391], ["Ge", 0.0032, 0.0011, 0.0918], ["Ge", 0.2514, 0.2524, 0.0912], ["Ge", 0.01, 0.4905, 0.0949], ["Ge", 0.2501, 0.7523, 0.0938], ["Ge", 0.5057, 0.9959, 0.0937], ["Ge", 0.7468, 0.2533, 0.0895], ["Ge", 0.5022, 0.4989, 0.0876], ["Ge", 0.7551, 0.7421, 0.0937], ["Ge", 0.1385, 0.3852, 0.0431], ["Ge", 0.3871, 0.1308, 0.0488], ["Ge", 0.1261, 0.8731, 0.0467], ["Ge", 0.3738, 0.635, 0.0457], ["Ge", 0.622, 0.3701, 0.0352], ["Ge", 0.8847, 0.1302, 0.046], ["Ge", 0.6329, 0.8668, 0.049], ["Ge", 0.8788, 0.6074, 0.0525], ["Ge", 0.9956, 0.2733, 0.0006], ["Ge", 0.2798, 0.9858, 0.0081], ["Ge", 0.0063, 0.7263, 0.0089], ["Ge", 0.2306, 0.545, 0.9957], ["Ge", 0.5182, 0.2016, 0.986], ["Ge", 0.7384, 0.0133, 0.0067], ["Ge", 0.4934, 0.77, 0.9998], ["Ge", 0.7845, 0.4806, 0.9973], ["O", 0.8253, 0.0153, 0.8678], ["O", 0.3648, 0.6775, 0.723], ["O", 0.489, 0.543, 0.5191], ["Hf", 0.7299, 0.1708, 0.6744], ["Zr", 0.8263, 0.6986, 0.6787], ["O", 0.76, 0.5646, 0.9515], ["O", 0.3305, 0.2238, 0.6604], ["O", 0.1111, 0.0816, 0.6951], ["O", 0.0292, 0.9126, 0.8798], ["O", 0.0879, 0.1234, 0.7896], ["O", 0.4721, 0.9706, 0.5108], ["Hf", 0.648, 0.6077, 0.5513], ["O", 0.6519, 0.0933, 0.4814], ["O", 0.5329, 0.5124, 0.5982], ["Zr", 0.8893, 0.8721, 0.5686], ["Zr", 0.3874, 0.4137, 0.6532], ["Zr", 0.393, 0.9603, 0.9128], ["O", 0.1803, 0.6346, 0.7829], ["Zr", 0.0625, 0.5058, 0.6692], ["O", 0.553, 0.101, 0.6767], ["O", 0.9048, 0.7828, 0.9721], ["O", 0.3349, 0.7723, 0.5071], ["O", 0.877, 0.9841, 0.7855], ["O", 0.3016, 0.0711, 0.5862], ["Zr", 0.3726, 0.9151, 0.5579], ["O", 0.858, 0.3824, 0.4609], ["Hf", 0.153, 0.2385, 0.6668], ["O", 0.5373, 0.7141, 0.8623], ["O", 0.6833, 0.8421, 0.6879], ["O", 0.5357, 0.7376, 0.5728], ["Zr", 0.7491, 0.6223, 0.7919], ["O", 0.3277, 0.5855, 0.6386], ["O", 0.5666, 0.9483, 0.7631], ["O", 0.8869, 0.8267, 0.6336], ["Zr", 0.6759, 0.1115, 0.5522], ["Hf", 0.1711, 0.0095, 0.754], ["O", 0.7331, 0.5612, 0.8503], ["Zr", 0.9257, 0.3116, 0.8999], ["O", 0.7571, 0.3435, 0.6806], ["O", 0.5377, 0.3121, 0.6402], ["O", 0.8976, 0.3819, 0.9757], ["Hf", 0.9184, 0.564, 0.5745], ["O", 0.5154, 0.1174, 0.935], ["O", 0.0893, 0.8648, 0.798], ["Zr", 0.4057, 0.6177, 0.9014], ["O", 0.8129, 0.7793, 0.8842], ["O", 0.9818, 0.015, 0.5235], ["Zr", 0.0167, 0.9286, 0.6657], ["O", 0.0393, 0.4423, 0.8865], ["O", 0.9507, 0.5713, 0.7219], ["O", 0.1715, 0.2267, 0.5184], ["O", 0.3101, 0.7601, 0.5899], ["O", 0.918, 0.8223, 0.7174], ["O", 0.7173, 0.6361, 0.7257], ["O", 0.7716, 0.2255, 0.922], ["Hf", 0.1278, 0.5301, 0.8423], ["O", 0.25, 0.0028, 0.8758], ["O", 0.068, 0.4718, 0.6031], ["O", 0.1223, 0.2367, 0.6031], ["Hf", 0.9288, 0.3978, 0.7517], ["Hf", 0.3897, 0.5977, 0.5753], ["O", 0.107, 0.6877, 0.867], ["Zr", 0.2785, 0.7477, 0.6636], ["O", 0.1256, 0.6955, 0.4816], ["Hf", 0.4539, 0.1447, 0.62], ["O", 0.8709, 0.2327, 0.7635], ["O", 0.5367, 0.7282, 0.9475], ["O", 0.8429, 0.037, 0.6887], ["Hf", 0.5009, 0.105, 0.7399], ["O", 0.7248, 0.8163, 0.8011], ["Hf", 0.0573, 0.7218, 0.7483], ["O", 0.531, 0.961, 0.8695], ["O", 0.3246, 0.7977, 0.9011], ["O", 0.5415, 0.5207, 0.908], ["O", 0.2191, 0.4062, 0.679], ["O", 0.1372, 0.6528, 0.69], ["O", 0.6701, 0.6556, 0.6434], ["O", 0.3339, 0.0587, 0.7505], ["Hf", 0.1694, 0.7371, 0.5428], ["O", 0.3513, 0.816, 0.8118], ["O", 0.0248, 0.175, 0.873], ["O", 0.8605, 0.8518, 0.4912], ["Hf", 0.609, 0.8356, 0.6229], ["Zr", 0.6952, 0.2712, 0.7877], ["Hf", 0.673, 0.6384, 0.9027], ["Zr", 0.1082, 0.0733, 0.9172], ["O", 0.5245, 0.1839, 0.5635], ["O", 0.4658, 0.7888, 0.6615], ["O", 0.0549, 0.2337, 0.9494], ["O", 0.2604, 0.054, 0.9558], ["O", 0.003, 0.0018, 0.9585], ["O", 0.7648, 0.4425, 0.7742], ["O", 0.1526, 0.8514, 0.6374], ["Hf", 0.7543, 0.9483, 0.7379], ["O", 0.0105, 0.723, 0.5673], ["O", 0.5406, 0.6779, 0.7762], ["O", 0.7981, 0.7019, 0.5635], ["O", 0.6915, 0.1197, 0.7431], ["O", 0.5308, 0.265, 0.762], ["O", 0.6421, 0.1788, 0.8378], ["Hf", 0.3572, 0.6569, 0.7878], ["O", 0.9027, 0.5723, 0.6404], ["O", 0.1111, 0.638, 0.9808], ["O", 0.3049, 0.535, 0.9462], ["O", 0.009, 0.4769, 0.5229], ["Hf", 0.9325, 0.1381, 0.8168], ["Hf", 0.1879, 0.8356, 0.8546], ["Zr", 0.6594, 0.4506, 0.641], ["O", 0.2307, 0.5666, 0.5471], ["O", 0.7234, 0.9322, 0.5758], ["Hf", 0.1272, 0.0795, 0.5635], ["O", 0.7371, 0.9813, 0.9494], ["O", 0.334, 0.3791, 0.49], ["O", 0.8509, 0.2873, 0.8414], ["Hf", 0.5472, 0.8455, 0.8189], ["O", 0.6315, 0.1242, 0.0145], ["O", 0.684, 0.6479, 0.4895], ["Hf", 0.8852, 0.9007, 0.9262], ["Zr", 0.1757, 0.3928, 0.5587], ["O", 0.0152, 0.3423, 0.695], ["O", 0.78, 0.2325, 0.5245], ["O", 0.525, 0.5067, 0.687], ["Hf", 0.8962, 0.8506, 0.8299], ["O", 0.3263, 0.3968, 0.59], ["O", 0.7571, 0.4805, 0.5793], ["O", 0.4969, 0.9675, 0.606], ["O", 0.3999, 0.8968, 0.9826], ["O", 0.1895, 0.9211, 0.5413], ["Hf", 0.5463, 0.6756, 0.7053], ["O", 0.3167, 0.5544, 0.8443], ["O", 0.1522, 0.8582, 0.7186], ["Hf", 0.6792, 0.1046, 0.8943], ["O", 0.0446, 0.4393, 0.7945], ["O", 0.0043, 0.0082, 0.6042], ["O", 0.7333, 0.1548, 0.612], ["O", 0.9185, 0.6947, 0.7968]]}, "structure_after_r2scan": {"lattice_angstrom": [[11.361, 0.0, 0.0], [0.0, 11.361, 0.0], [0.0, 0.0, 30.626]], "sites_fractional": [["Ge", 0.9581, 0.9717, 0.466], ["Ge", 0.2506, 0.2649, 0.4657], ["Ge", 0.9732, 0.4734, 0.4643], ["Ge", 0.2514, 0.756, 0.4551], ["Ge", 0.5233, 0.0111, 0.4578], ["Ge", 0.7555, 0.2533, 0.4684], ["Ge", 0.4541, 0.4791, 0.4671], ["Ge", 0.7629, 0.7523, 0.4565], ["Ge", 0.1167, 0.3691, 0.4175], ["Ge", 0.3721, 0.1266, 0.4204], ["Ge", 0.1221, 0.8899, 0.4179], ["Ge", 0.3681, 0.6169, 0.4149], ["Ge", 0.6152, 0.3722, 0.4254], ["Ge", 0.8637, 0.1225, 0.4194], ["Ge", 0.6235, 0.8667, 0.4137], ["Ge", 0.8874, 0.6237, 0.4158], ["Ge", 0.9949, 0.2419, 0.3714], ["Ge", 0.2493, 0.0071, 0.3709], ["Ge", 0.0065, 0.7539, 0.3707], ["Ge", 0.2422, 0.494, 0.37], ["Ge", 0.4992, 0.2527, 0.373], ["Ge", 0.7471, 0.9984, 0.37], ["Ge", 0.4955, 0.7431, 0.3698], ["Ge", 0.745, 0.4983, 0.3744], ["Ge", 0.125, 0.125, 0.3246], ["Ge", 0.375, 0.375, 0.3246], ["Ge", 0.125, 0.625, 0.3246], ["Ge", 0.375, 0.875, 0.3246], ["Ge", 0.625, 0.125, 0.3246], ["Ge", 0.875, 0.375, 0.3246], ["Ge", 0.625, 0.625, 0.3246], ["Ge", 0.875, 0.875, 0.3246], ["Ge", 0.0, 0.0, 0.2782], ["Ge", 0.25, 0.25, 0.2782], ["Ge", 0.0, 0.5, 0.2782], ["Ge", 0.25, 0.75, 0.2782], ["Ge", 0.5, 0.0, 0.2782], ["Ge", 0.75, 0.25, 0.2782], ["Ge", 0.5, 0.5, 0.2782], ["Ge", 0.75, 0.75, 0.2782], ["Ge", 0.125, 0.375, 0.2318], ["Ge", 0.375, 0.125, 0.2318], ["Ge", 0.125, 0.875, 0.2318], ["Ge", 0.375, 0.625, 0.2318], ["Ge", 0.625, 0.375, 0.2318], ["Ge", 0.875, 0.125, 0.2318], ["Ge", 0.625, 0.875, 0.2318], ["Ge", 0.875, 0.625, 0.2318], ["Ge", 0.0, 0.25, 0.1855], ["Ge", 0.25, 0.0, 0.1855], ["Ge", 0.0, 0.75, 0.1855], ["Ge", 0.25, 0.5, 0.1855], ["Ge", 0.5, 0.25, 0.1855], ["Ge", 0.75, 0.0, 0.1855], ["Ge", 0.5, 0.75, 0.1855], ["Ge", 0.75, 0.5, 0.1855], ["Ge", 0.125, 0.125, 0.1391], ["Ge", 0.375, 0.375, 0.1391], ["Ge", 0.125, 0.625, 0.1391], ["Ge", 0.375, 0.875, 0.1391], ["Ge", 0.625, 0.125, 0.1391], ["Ge", 0.875, 0.375, 0.1391], ["Ge", 0.625, 0.625, 0.1391], ["Ge", 0.875, 0.875, 0.1391], ["Ge", 0.0037, 0.001, 0.0922], ["Ge", 0.2516, 0.2527, 0.0916], ["Ge", 0.0088, 0.4915, 0.0946], ["Ge", 0.2495, 0.7521, 0.0938], ["Ge", 0.5058, 0.996, 0.0934], ["Ge", 0.7475, 0.2518, 0.089], ["Ge", 0.5022, 0.4982, 0.0882], ["Ge", 0.7542, 0.7418, 0.0939], ["Ge", 0.1382, 0.3848, 0.0429], ["Ge", 0.3823, 0.127, 0.0485], ["Ge", 0.1232, 0.8712, 0.0461], ["Ge", 0.373, 0.6334, 0.046], ["Ge", 0.6225, 0.3719, 0.0347], ["Ge", 0.8864, 0.128, 0.0449], ["Ge", 0.6318, 0.8648, 0.048], ["Ge", 0.877, 0.6083, 0.0517], ["Ge", 0.9954, 0.2738, 0.0009], ["Ge", 0.2763, 0.9831, 0.0081], ["Ge", 0.006, 0.7241, 0.008], ["Ge", 0.2306, 0.5447, 0.996], ["Ge", 0.5177, 0.1988, 0.989], ["Ge", 0.7388, 0.0113, 0.0068], ["Ge", 0.4895, 0.769, 0.0002], ["Ge", 0.7837, 0.4812, 0.9965], ["O", 0.8198, 0.0128, 0.868], ["O", 0.3621, 0.6877, 0.722], ["O", 0.4836, 0.5534, 0.5166], ["Hf", 0.7046, 0.1753, 0.6719], ["Zr", 0.8205, 0.7099, 0.6779], ["O", 0.7591, 0.5588, 0.9489], ["O", 0.3219, 0.234, 0.656], ["O", 0.1022, 0.0887, 0.6922], ["O", 0.0249, 0.9155, 0.878], ["O", 0.0752, 0.1308, 0.7881], ["O", 0.4963, 0.9754, 0.5136], ["Hf", 0.6437, 0.6149, 0.549], ["O", 0.6413, 0.103, 0.4733], ["O", 0.5281, 0.5208, 0.5954], ["Zr", 0.8805, 0.8809, 0.5656], ["Zr", 0.3788, 0.4223, 0.6505], ["Zr", 0.3857, 0.9612, 0.9132], ["O", 0.178, 0.6463, 0.7829], ["Zr", 0.0564, 0.5147, 0.6688], ["O", 0.528, 0.1133, 0.6811], ["O", 0.9059, 0.7773, 0.9697], ["O", 0.3322, 0.787, 0.5045], ["O", 0.8667, 0.9913, 0.7843], ["O", 0.2933, 0.0751, 0.5853], ["Zr", 0.3684, 0.9248, 0.5556], ["O", 0.8471, 0.3857, 0.4668], ["Hf", 0.1464, 0.2469, 0.6641], ["O", 0.5393, 0.721, 0.8633], ["O", 0.6732, 0.8468, 0.6898], ["O", 0.5337, 0.7452, 0.5712], ["Zr", 0.7384, 0.6308, 0.7895], ["O", 0.3216, 0.5962, 0.6365], ["O", 0.5604, 0.9619, 0.7656], ["O", 0.8731, 0.8393, 0.6311], ["Zr", 0.6384, 0.1023, 0.5455], ["Hf", 0.1597, 0.0187, 0.7521], ["O", 0.7299, 0.5622, 0.8474], ["Zr", 0.9249, 0.3168, 0.9004], ["O", 0.7509, 0.3439, 0.6718], ["O", 0.5286, 0.3226, 0.6383], ["O", 0.8966, 0.3812, 0.9759], ["Hf", 0.9138, 0.5744, 0.5734], ["O", 0.5137, 0.1241, 0.9367], ["O", 0.0893, 0.8738, 0.7952], ["Zr", 0.4049, 0.6189, 0.902], ["O", 0.8099, 0.7781, 0.883], ["O", 0.9792, 0.0185, 0.521], ["Zr", 0.0132, 0.9328, 0.6624], ["O", 0.0424, 0.4439, 0.8863], ["O", 0.948, 0.5779, 0.7212], ["O", 0.17, 0.2355, 0.5166], ["O", 0.3092, 0.7732, 0.5877], ["O", 0.9188, 0.8307, 0.7139], ["O", 0.7127, 0.6371, 0.723], ["O", 0.7714, 0.2259, 0.9212], ["Hf", 0.1273, 0.5354, 0.8424], ["O", 0.2447, 0.0046, 0.8752], ["O", 0.0625, 0.4823, 0.602], ["O", 0.1141, 0.2467, 0.6006], ["Hf", 0.9281, 0.405, 0.7519], ["Hf", 0.3851, 0.6079, 0.5731], ["O", 0.0982, 0.6937, 0.865], ["Zr", 0.2738, 0.7548, 0.6621], ["O", 0.1198, 0.7068, 0.4819], ["Hf", 0.4541, 0.1552, 0.618], ["O", 0.8638, 0.2417, 0.7639], ["O", 0.5308, 0.7211, 0.9483], ["O", 0.82, 0.0454, 0.6856], ["Hf", 0.4888, 0.1179, 0.744], ["O", 0.7166, 0.8226, 0.8009], ["Hf", 0.055, 0.7296, 0.7466], ["O", 0.5241, 0.967, 0.8704], ["O", 0.3201, 0.7999, 0.8994], ["O", 0.54, 0.5203, 0.9041], ["O", 0.212, 0.4142, 0.6769], ["O", 0.1385, 0.656, 0.6911], ["O", 0.6653, 0.6667, 0.6416], ["O", 0.3211, 0.0705, 0.7527], ["Hf", 0.163, 0.7501, 0.5428], ["O", 0.3508, 0.8189, 0.811], ["O", 0.0157, 0.1755, 0.873], ["O", 0.8551, 0.8579, 0.4879], ["Hf", 0.6052, 0.8433, 0.6208], ["Zr", 0.6902, 0.2829, 0.7882], ["Hf", 0.6735, 0.637, 0.9003], ["Zr", 0.1029, 0.0746, 0.9163], ["O", 0.4949, 0.1913, 0.5567], ["O", 0.461, 0.7956, 0.6593], ["O", 0.0536, 0.2335, 0.9495], ["O", 0.2546, 0.0504, 0.9559], ["O", 0.0, 1.0, 0.9577], ["O", 0.7626, 0.4508, 0.7718], ["O", 0.135, 0.8385, 0.6328], ["Hf", 0.7416, 0.9631, 0.7375], ["O", 0.0013, 0.7336, 0.5636], ["O", 0.5392, 0.6831, 0.7756], ["O", 0.7907, 0.7109, 0.561], ["O", 0.6803, 0.1356, 0.7415], ["O", 0.522, 0.2778, 0.7667], ["O", 0.6544, 0.175, 0.8366], ["Hf", 0.3546, 0.6599, 0.7864], ["O", 0.9016, 0.5896, 0.6389], ["O", 0.1115, 0.6366, 0.9802], ["O", 0.3043, 0.5343, 0.9461], ["O", 0.0071, 0.4854, 0.5219], ["Hf", 0.9222, 0.145, 0.8168], ["Hf", 0.1839, 0.8386, 0.8524], ["Zr", 0.6515, 0.4618, 0.6389], ["O", 0.2258, 0.5793, 0.5455], ["O", 0.7146, 0.9365, 0.5715], ["Hf", 0.1234, 0.0889, 0.5613], ["O", 0.7357, 0.9794, 0.9494], ["O", 0.3325, 0.3877, 0.4872], ["O", 0.8516, 0.3008, 0.8416], ["Hf", 0.5405, 0.8519, 0.8197], ["O", 0.6376, 0.1266, 0.0139], ["O", 0.6811, 0.6504, 0.4868], ["Hf", 0.8835, 0.8985, 0.9255], ["Zr", 0.1682, 0.4041, 0.557], ["O", 0.01, 0.351, 0.6945], ["O", 0.7568, 0.2225, 0.525], ["O", 0.518, 0.5171, 0.6844], ["Hf", 0.8875, 0.8557, 0.8288], ["O", 0.3201, 0.4108, 0.5875], ["O", 0.7537, 0.491, 0.5783], ["O", 0.49, 0.9738, 0.6041], ["O", 0.3954, 0.8946, 0.9822], ["O", 0.1873, 0.9316, 0.5381], ["Hf", 0.5417, 0.6854, 0.7037], ["O", 0.3143, 0.561, 0.844], ["O", 0.1496, 0.8673, 0.7146], ["Hf", 0.6775, 0.1051, 0.8951], ["O", 0.0458, 0.4476, 0.7938], ["O", 0.0018, 0.0161, 0.6022], ["O", 0.6611, 0.1389, 0.612], ["O", 0.9102, 0.7048, 0.7935]]}, "definitions": "The barrier for holes is the channel's valence edge less the insulator's, and that for electrons is the insulator's conduction edge less the channel's. By our own rule, the glass's valence edge passes over one filled level for every 20 anions, which in oxides usually puts it 0.2 to 0.7 eV under the highest, and with nitrogen can put it further. Its conduction edge passes over up to as many empty levels that are spread over fewer than ten atoms.", "run_times": ["r²SCAN and HSE06 on the channel's crystal in our DFT code (8 atoms): 44 s on 16 vCPUs (Intel Xeon).", "melt, quench and vibrations of the glass with PET-MAD, 6 runs (99 atoms): 1,323 to 3,395 s each on 4 vCPUs (AMD EPYC, Intel Xeon).", "r²SCAN relaxation of the glass in our DFT code, 6 runs (99 atoms): 97 to 280 s each on 16 vCPUs (AMD EPYC, Intel Xeon).", "levels of the glass in our DFT code, once with HSE06 and twice with dielectric-dependent PBE0, 6 runs (99 atoms): 339 to 911 s each on 16 vCPUs (AMD EPYC, Intel Xeon).", "melt and quench of the insulator on the channel with PET-MAD, 10 runs (224 atoms): 1,032 to 2,137 s each on 16 vCPUs (AMD EPYC).", "r²SCAN relaxation of the stack in our DFT code, 10 runs (224 atoms): 216 to 838 s each on 16 vCPUs (AMD EPYC, Intel Xeon)."]}